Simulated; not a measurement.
{"formula": "MnGa2Se4", "space_group": "I-4", "property": "surface energy and band edges", "of": {"face": "(1 0 1)", "terminations": ["Se, with Mn at 0.67 Å beneath it as cut", "Se, with Ga at 0.57 Å beneath it as cut"]}, "method": {"name": "r²SCAN on a slab", "program": "dft"}, "notes": ["The cut breaks 2.9 Ga–Se (2.42 Å) and 2.9 Mn–Se (2.54 Å) bonds per nm², for the two new faces together.", "The slab's two sides differ, so its energy and stress are their means, and any pair of numbers is in the order of the terminations.", "The slab is bare and stoichiometric. A learned potential (PET-OMat) chose its cut.", "The remaining notes are on the crystal's structure and ground state.", "r²SCAN can choose the wrong magnetic order, or give one to a crystal that really has none."], "caution": "Some of these results are doubtful; see the notes after them.", "structure": {"cell": {"a": 5.699, "c": 10.851}, "sites": [["Mn", "2a", 0, 0, 0], ["Ga", "2b", 0, 0, 0.5], ["Ga", "2c", 0, 0.5, 0.25], ["Se", "8g", 0.2345, 0.2468, 0.6335]], "relaxed_in": "r²SCAN", "starting_structure": "a measured one from the Crystallography Open Database", "slab": {"atoms": 42, "thickness_A": 30.3, "surface_cell": {"a": 5.7, "b": 6.76, "gamma": 114.9}}}, "values": {"mean_surface_energy_J_per_m2": null, "ionisation_energy_eV": null, "electron_affinity_eV": null}, "ground_state": {"method": "r²SCAN", "program": "dft", "energy_above_hull_meV_per_atom": 0, "magnetic_order": "antiferromagnetic"}, "notes_on_the_results": {"notes": ["As cut, the slab has an electric field inside, from a polar cut or from charge that passes between its sides, and it wasn't relaxed. Another termination of this face needn't have one. Such a field tilts a slab's levels, and makes its energy depend on its thickness. So its figures are unreliable, and none is given as a value.", "The remaining notes are on the crystal's structure and ground state.", "Without a U, the gap in r²SCAN of a compound with moments on an open d shell can be several times too narrow."], "on_the_method": {"known_error": "None applies, since it gives no value."}}, "run_times": {"this_property": ["The learned potential PET-OMat, first guess at the structure, which DFT may not use (14 atoms): 7 s on 4 vCPUs (Intel Xeon).", "The learned potential PET-OMat, screening and relaxations of candidate slabs, 5 runs (at most 96 atoms): from 73 s (1 face) to 3.9 min (13 faces) on 16 vCPUs, summing to 9.2 min.", "r²SCAN single point, 24 runs (spin-polarised): from 17 s (14 atoms, 32 k-points) to 12 min (70 atoms, 40 k-points, cell with vacuum) on 16 vCPUs (AMD EPYC), summing to 78 min.", "r²SCAN relaxation in a fixed cell, 4 runs (4 k-points, spin-polarised, cell with vacuum): from 69 s (56 atoms, 5 steps) to 12 min (84 atoms, 9 steps) on 16 vCPUs, summing to 18 min.", "r²SCAN single point with band energies, 2 runs (84 atoms, bands at 14 k-points, spin-polarised, cell with vacuum): 6.8 min (4 k-points) and 11 min (9 k-points) on 16 vCPUs (AMD EPYC).", "r²SCAN single point with band energies (14 atoms, 24 k-points, bands at 1 k-point, spin-polarised): 31 s on 4 vCPUs (AMD EPYC).", "HSE06 single point with band energies (14 atoms, 24 k-points, bands at 6 k-points, spin-polarised): 2.3 min on 16 vCPUs (AMD EPYC).", "HSE06 single point, 2 runs (56 atoms, spin-polarised, cell with vacuum): 83 min (2 k-points) and 4.6 h (4 k-points) on 32 vCPUs (Intel Xeon).", "Together these used 225 vCPU-hours.", "These runs were for 7 cuts of its faces together."]}}